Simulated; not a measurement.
{"series": "As on F's site in different crystals", "what_changes": "the host, in order of its band gap", "about": "These values are gathered from the members' own records, and the series may have further members that aren't given here. A pair of members is compared in the methods that have both. The methods disagree on it if two put it in opposite orders, each by more than any stated margin, and it's otherwise too close to tell if one is within that margin. Signs are counted likewise. A percentage is null where the mean size is within the margin. Agreement between methods doesn't show that they're right.", "quantities": [{"quantity": "the donor level, at which it stops being positive, in eV below the conduction-band bottom", "methods_and_checks": ["Each member is one guest atom in a supercell at one k-point, corrected for the cell's size, and usually by a larger cell in r²SCAN, which in narrow gaps has four. With VASP its structures were searched for in PBEsol and relaxed in r²SCAN, with rVV10 where that is named. The hybrids HSE06 and DD-RSH-CAM, in our DFT code, start mainly from those and from each other's, and r²SCAN's levels are set against HSE06's band edges, so the three aren't independent. Spin–orbit coupling is left out. Where an element has several sites, members may be on different ones. A value that isn't settled is left out, and the members' own records have further doubts. On 104 measured levels r²SCAN was 14% of the gap off on average, which passed our mark. It missed on 3d metals on a site and in Ge. On 105 measured levels HSE06 was 13% of the gap off on average, which passed our mark. It missed on 3d metals on a site, on interstitials and in Ge. On 98 measured levels DD-RSH-CAM was 16% of the gap off on average, which passed our mark. It missed on 3d metals on a site, on interstitials, in Ge, on single acceptors, on interstitial hydrogen and on 3d metals. The tests of the method as it's run here weren't blind: the calculation, and our rules for which values count, were refined after results on those cases had been seen, though nothing was fitted to them. In earlier blind tests against measurement, all three passed our mark on hydrogen and missed it on single donors, and r²SCAN passed it on 3d metals and missed it on single acceptors. A level in the gap is never negative, so the tally of signs says nothing here."], "members": [{"member": "YOF (R-3m)", "note": "It is (+2/0) in DD-RSH-CAM.", "r²SCAN": 3.17, "HSE06": 3.2, "DD-RSH-CAM": 3.93}, {"member": "CaF2 (Fm-3m)", "note": "It is (+2/0) in DD-RSH-CAM.", "r²SCAN": 3.99, "HSE06": 4.01, "DD-RSH-CAM": 5.27}, {"member": "MgF2 (P4_2/mnm)", "note": "It was also given starting structures that our other runs suggested, which other members may have lacked.", "r²SCAN": 4.18, "HSE06": 4.06, "DD-RSH-CAM": 5.5}, {"member": "AlF3 (R-3c)", "r²SCAN": 5.06, "HSE06": 5.17, "DD-RSH-CAM": 6.89}], "agreement": {"margin": 0.05, "all methods": {"on_each_member's_sign": {"agree": 4, "disagree": 0}, "on_each_pair's_order": {"agree": 5, "disagree": 0, "too_close_to_tell": 1}}, "HSE06 against r²SCAN": {"on_each_member's_sign": {"agree": 4, "disagree": 0}, "on_each_pair's_order": {"agree": 5, "disagree": 0, "too_close_to_tell": 1}, "mean_difference": 0.01, "mean_absolute_difference_as_percent_of_the_mean_size": 1.7, "mean_absolute_difference_in_changes_between_members_as_percent_of_their_mean_size": 11.9}, "DD-RSH-CAM against r²SCAN": {"on_each_member's_sign": {"agree": 4, "disagree": 0}, "on_each_pair's_order": {"agree": 6, "disagree": 0}, "mean_difference": 1.3, "mean_absolute_difference_as_percent_of_the_mean_size": 31.6, "mean_absolute_difference_in_changes_between_members_as_percent_of_their_mean_size": 55.5}}}, {"quantity": "the acceptor level, at which it turns negative, in eV above the valence-band top", "methods_and_checks": ["Each member is one guest atom in a supercell at one k-point, corrected for the cell's size, and usually by a larger cell in r²SCAN, which in narrow gaps has four. With VASP its structures were searched for in PBEsol and relaxed in r²SCAN, with rVV10 where that is named. The hybrids HSE06 and DD-RSH-CAM, in our DFT code, start mainly from those and from each other's, and r²SCAN's levels are set against HSE06's band edges, so the three aren't independent. Spin–orbit coupling is left out. Where an element has several sites, members may be on different ones. A value that isn't settled is left out, and the members' own records have further doubts. On 104 measured levels r²SCAN was 14% of the gap off on average, which passed our mark. It missed on 3d metals on a site and in Ge. On 105 measured levels HSE06 was 13% of the gap off on average, which passed our mark. It missed on 3d metals on a site, on interstitials and in Ge. On 98 measured levels DD-RSH-CAM was 16% of the gap off on average, which passed our mark. It missed on 3d metals on a site, on interstitials, in Ge, on single acceptors, on interstitial hydrogen and on 3d metals. The tests of the method as it's run here weren't blind: the calculation, and our rules for which values count, were refined after results on those cases had been seen, though nothing was fitted to them. In earlier blind tests against measurement, all three passed our mark on hydrogen and missed it on single donors, and r²SCAN passed it on 3d metals and missed it on single acceptors. A level in the gap is never negative, so the tally of signs says nothing here."], "members": [{"member": "YOF (R-3m)", "r²SCAN": 3.91, "HSE06": 4.03, "DD-RSH-CAM": 5.22}, {"member": "CaF2 (Fm-3m)", "r²SCAN": 6.0, "HSE06": 6.12, "DD-RSH-CAM": 8.83}, {"member": "MgF2 (P4_2/mnm)", "note": "It was also given starting structures that our other runs suggested, which other members may have lacked.", "r²SCAN": 6.87, "HSE06": 6.87, "DD-RSH-CAM": 10.36}, {"member": "AlF3 (R-3c)", "r²SCAN": 7.39, "HSE06": 7.43, "DD-RSH-CAM": 10.63}], "agreement": {"margin": 0.05, "all methods": {"on_each_member's_sign": {"agree": 4, "disagree": 0}, "on_each_pair's_order": {"agree": 6, "disagree": 0}}, "HSE06 against r²SCAN": {"on_each_member's_sign": {"agree": 4, "disagree": 0}, "on_each_pair's_order": {"agree": 6, "disagree": 0}, "mean_difference": 0.07, "mean_absolute_difference_as_percent_of_the_mean_size": 1.2, "mean_absolute_difference_in_changes_between_members_as_percent_of_their_mean_size": 3.9}, "DD-RSH-CAM against r²SCAN": {"on_each_member's_sign": {"agree": 4, "disagree": 0}, "on_each_pair's_order": {"agree": 6, "disagree": 0}, "mean_difference": 2.72, "mean_absolute_difference_as_percent_of_the_mean_size": 45.0, "mean_absolute_difference_in_changes_between_members_as_percent_of_their_mean_size": 61.5}}}, {"quantity": "formation energy from the elements at 0 K, with the Fermi level in mid-gap, in eV", "methods_and_checks": ["The guest comes from its element at 0 K, and any atom that it replaces returns to its own, so no compound limits their chemical potentials. The Fermi level is in the middle of HSE06's gap, and each method has its own lowest charge there. The elements have r²SCAN's structures and magnetic orders in each method, but for weak moments and moves worth under 0.05 eV, and any change that r²SCAN found in a larger supercell is added in each. Unless it's noted otherwise, the r²SCAN and rev-vdW-DF2 values are VASP's, shifted by our DFT code's difference from it on single points in r²SCAN. The HSE06 value comes from the same code and supercells as its levels, with no dispersion forces. The rev-vdW-DF2 value comes from single points in VASP on r²SCAN's structures and spins, at each charge within 0.5 eV of the lowest in r²SCAN. HSE06's and rev-vdW-DF2's formation energies haven't been checked against measurements."], "members": [{"member": "YOF (R-3m)", "note": "The charge in mid-gap is +1 in r²SCAN, +2 in HSE06, +1 in rev-vdW-DF2.", "r²SCAN": 10.65, "HSE06": 10.41, "rev-vdW-DF2": 10.28}, {"member": "CaF2 (Fm-3m)", "note": "The shift of VASP's values is 0.22 eV downwards.", "r²SCAN": 9.86, "rev-vdW-DF2": 9.51}, {"member": "MgF2 (P4_2/mnm)", "note": "The charge in mid-gap is +1 in r²SCAN, +2 in HSE06, +2 in rev-vdW-DF2. It was also given starting structures that our other runs suggested, which other members may have lacked.", "r²SCAN": 10.07, "HSE06": 9.88, "rev-vdW-DF2": 9.75}, {"member": "AlF3 (R-3c)", "r²SCAN": 9.83, "HSE06": 9.84, "rev-vdW-DF2": 9.28}], "agreement": {"margin": 0.1, "all methods": {"on_each_member's_sign": {"agree": 4, "disagree": 0}, "on_each_pair's_order": {"agree": 4, "disagree": 0, "too_close_to_tell": 2}}, "rev-vdW-DF2 against r²SCAN": {"on_each_member's_sign": {"agree": 4, "disagree": 0}, "on_each_pair's_order": {"agree": 5, "disagree": 0, "too_close_to_tell": 1}, "mean_difference": -0.398, "mean_absolute_difference_as_percent_of_the_mean_size": 3.9, "mean_absolute_difference_in_changes_between_members_as_percent_of_their_mean_size": 26.6}, "HSE06 against r²SCAN": {"on_each_member's_sign": {"agree": 3, "disagree": 0}, "on_each_pair's_order": {"agree": 2, "disagree": 0, "too_close_to_tell": 1}, "mean_difference": -0.14, "mean_absolute_difference_as_percent_of_the_mean_size": 1.4, "mean_absolute_difference_in_changes_between_members_as_percent_of_their_mean_size": 30.5}}}]}